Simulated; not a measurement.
{"defect": "a vacancy of O", "passivant": "2 F", "place": "0.2 Å into the amorphous SiO₂ from interface 1, Si(001) under SiO₂", "stack": "SiO₂ on Si(001) (model 2)", "series": ["the passivants of one O vacancy (at O183, a vacancy of O) in a stack of SiO₂ on Si(001) (model 2), by the passivant", "2 F at the O vacancy of amorphous SiO₂ in a stack of SiO₂ on Si(001) (model 2), by its depth at interface 1, Si(001) under SiO₂"], "model": "The clean cell has 257 atoms and is 12.2 × 12.2 Å in the plane. It repeats 18 Å of Si and 12 Å of amorphous SiO₂, with no vacuum. In the plane the Si has r²SCAN's lattice constant (a = 5.444 Å). The film is one small, fully bonded network of about 2.2 g/cm³, which stands in for the glass. The channel's atoms with one, two and three bonds to O number 5, 4 and 3 at interface 1, and 3, 4 and 5 at interface 2. The cell is one of 48 networks that were annealed by switching bonds under a model of springs, with six H atoms on chosen sorts of site. The learned potential PET-MAD relaxed the lowest, and r²SCAN chose among eight for a low energy, a clean gap, a small field in the channel and a usual density. The cell was aged until 47 anneals and pushes with PET-MAD proposed nothing that r²SCAN put 0.01 eV lower. r²SCAN then relaxed its atoms and its period. A real interface has many local structures, and this is only one.", "method": "Plane-wave PAW DFT in our DFT code, with waves that fade out about a cutoff of 510 eV and end at 561, the one k-point (¼, ¼, ¼) and 0.01 eV of Gaussian smearing. The meta-GGA r²SCAN and the screened hybrid HSE06 each relaxed all the atoms, at a fixed lattice. The learned potential PET-MAD, which knows no charge, relaxed 46 starts of the bare defect and 54 with the passivant, and proposed their forms. Rough neutral single points, and then the relaxed states' orbitals, suggested which charges could be stable with the Fermi level between about -1.6 and 2.7 eV on HSE06's scale below. No charge past ±4 was tried, nor past ±2 in a cell that differs from the clean one only by an O atom or an added H. r²SCAN relaxed the likeliest forms, and any that were built by rule, with the charge +2, +1, 0, −1 or −2 when bare and 0 with the passivant. In each charge that the bare defect or the passivated one held, it also relaxed any new form among the lowest two that another learned potential found from those forms and 32 or more distortions. For the bare and the passivated defect that search had two rounds, whose starts and forms are counted together, repeats included. The second had more and other distortions, and handed up to twice as many forms to r²SCAN. HSE06 relaxed the lowest of them, and further starts. Each charge's lowest state was then solved again with a free spin and a search for lower electronic states. A charge counts only if it stays at the defect, and its periodic images are removed by this study's own solution of Komsa and Pasquarello's model for layered dielectrics. The single points are only of the charges that HSE06 holds. So small a cell can't show a shallow level. A layer's band edges are calculated apart, in the same functional on a k-mesh, and lined up by the potential at its inner atoms. They are the bulk material's, and lack a thin layer's confinement, though a monolayer's are those of the lone sheet. A crystal's have r²SCAN's shift from spin–orbit coupling, which nothing else has, and a glass's lie in the tails of its bands. No energy has vibrations or temperature.", "known_errors": "Against 10 measured activation energies of H₂'s reaction with dangling bonds and of the H's loss, with zero-point terms, HSE06 was 0.35 eV off on average (16% of their size). That missed our marks, but beat predicting no change between like cases. The others' mean misses were: HISS 0.36 eV (17%), r²SCAN 0.39 eV (18%). At the Si and Ge of a channel, its barriers counted from H₂ in the gas were on average 0.33 eV too low (21%), and its energies to free an H atom 0.48 eV too high (18%). Some of the measured barriers count from H₂ dissolved in the oxide, which could move that first error by 0.1 eV (6%) either way. Those are all in Si, SiGe, SiC or SiO₂, and no other material's, passivant's or step's energy was checked. r²SCAN's anharmonic X–H stretches were on average 2.6% from 12 measured ones, some of them on free surfaces. That failed our check, as it did no better between like cases than predicting no change. Against 10 measured levels of dangling bonds at Si and SiC under SiO₂, HSE06 was 0.58 eV off on average (28% of the gap). That failed our check, as it did no better between like cases than predicting no change. On Si its +1/0 levels were on average 0.31 eV too low (28%), and its 0/−1 levels 0.13 eV too high (12%). On SiC those of a C adatom over a second-layer C, which may not be the measured centre, were 2.01 eV too high (62%). Against 46 measured levels of main-group defects in bulk crystals, placed in the middle of such stacks' channels, HSE06 gave a value for 43, and was 0.13 eV off on average (7% of the gap). That missed our marks, but beat predicting no change between like cases. Against 24 measured levels of transition metals placed likewise, HSE06 was 0.18 eV off on average (13% of the gap). That passed our check. Against 9 measured levels in insulators, which are less surely assigned, HSE06 gave a value for 7, and was 0.54 eV off on average (8% of the insulator's calculated gap), mostly too low. That missed our marks, but beat predicting no change between like cases. Against 36 measured valence offsets at insulators, HSE06 was 0.73 eV off on average (36% of their size), mostly too low. That missed our marks, but beat predicting no change between like cases. HSE06's isotropic hyperfine couplings were a median of 22% from 9 measured ones. That missed our marks, but beat predicting no change between like cases. This stack's HSE06 barrier for holes from Si into amorphous SiO₂, as a mean over its interfaces, is 0.73 eV (16%) under the median of 4 laboratories' measurements. This stack's HSE06 barrier for electrons from the valence edge of Si into amorphous SiO₂, as a mean over its interfaces, is 0.51 eV (12%) under the median of 2 laboratories' measurements. A 4×4 k-mesh moved r²SCAN's formation energies of seven defects by up to 0.03 eV (about 1%) in a stack on Si that is 12 Å wide, and a Si vacancy's by 0.18 eV (about 5%) in one of 11 Å. The search for forms had one round unless the method says two, and it can miss a lower one, above all in a glass. After one round, a harder search put some charge over 0.1 eV lower in r²SCAN in 18 of 70 random defects, by 0.55 eV on average (19% of those formation energies) and up to 1.3. After two, a third round did so in 8 of 50 others, by 0.47 eV on average (23% of those formation energies) and up to 1.0. A state with fewer than two unpaired electrons had our DFT code's light search for lower electronic states, and its standard one lowered none of 180 such states. In 139 defects, VASP's r²SCAN levels on the same structures differed by 0.02 eV on average (0.8% of the first layer's HSE06 gap). In 73 cases drawn at random, a wider search from another seed found a passivated form over 0.1 eV lower in r²SCAN for 21, by up to 3.44 eV (74% of its binding energy). In 69 cases, VASP's r²SCAN binding energy on the same structures differed by 0.03 eV on average (0.5%).", "notes": ["The lone interstitial: In HSE06's charge −1 it brings the new bond Si164–F258.", "Bare: The defect may have further levels in its own layer's wider gap, since a charge whose orbital lies in the bands of Si can't be kept on it here.", "Bare: At a level outside the gap of Si, one of the two charges would in time give its carrier to those bands. It stays at the defect here, since this thin cell's gap is wider or its own atoms hold it.", "With the passivant: No other charge was run, as no form had an orbital at the defect that could take one in that range. This cell can't show a shallow level.", "With the passivant: The defect may have further levels in its own layer's wider gap, since a charge whose orbital lies in the bands of Si can't be kept on it here.", "Bare: In a separate study of the same states, a cell of twice the area moved HSE06's level +2/+1 by -0.11 eV (10% of the gap). So the levels aren't converged to better than that."], "conventions": "Edges, levels and orbitals count from each functional's own valence edge of Si, where that layer comes nearest to the bare defect, though a lone interstitial inside that layer counts from the edge at its own place. A built-in field makes that edge vary with depth, which moves any energy that changes the charge. A binding energy is what it takes to remove the passivant, and a reaction energy is negative where passivation gives energy off. An energy at an edge or at mid-gap has the Fermi level there in Si, and each defect in its lowest held charge. Atoms keep their numbers in the clean stack, added ones follow those, and z runs across the layers. Each near atom is at its periodic image nearest the defect, so a bond may cross the cell's edge. An IAO charge is an atom's charge in our DFT code's intrinsic atomic orbitals.", "band_edges_eV": {"HSE06": {"Si": {"valence": 0.0, "conduction": 1.13}, "amorphous SiO₂": {"valence": -3.76, "conduction": 3.71}}, "HISS": {"Si": {"valence": 0.0, "conduction": 1.41}, "amorphous SiO₂": {"valence": -4.24, "conduction": 4.3}}, "TASK": {"Si": {"valence": 0.0, "conduction": 1.0}, "amorphous SiO₂": {"valence": -3.48, "conduction": 5.02}}, "r²SCAN": {"Si": {"valence": 0.0, "conduction": 0.76}, "amorphous SiO₂": {"valence": -3.16, "conduction": 3.2}}, "G₀W₀ from HSE06, in the bulk crystal, on HSE06's scale, with no like correction to the defect's levels": {"known_error": "G₀W₀'s edges aren't shown to be better than the hybrids'. It has no vertex terms or vibrations, its gap of Si is 1.41 eV, or 26% over the 1.12 measured at room temperature, and a start from r²SCAN made seven crystals' gaps 6 to 15% narrower.", "Si": {"valence": -0.55, "conduction": 0.86}}}, "binding_energy_eV": {"against 2 free F atoms": {"with both in charge 0": {"HSE06": 10.23, "HISS": 10.6, "r²SCAN": 10.62}, "at the valence edge": {"HSE06": 10.23, "HISS": 10.6, "r²SCAN": 10.62}, "at mid-gap": {"HSE06": 10.23, "HISS": 10.6, "r²SCAN": 10.62}, "at the conduction edge": {"HSE06": 10.23, "HISS": 10.6, "r²SCAN": 10.62}}, "against 2 separate atoms of interstitial F, as found at one place 5.4 Å into the amorphous SiO₂": {"at the valence edge, where HSE06 gives that the charge −1": {"HSE06": 5.23, "r²SCAN": 4.48}, "at mid-gap, where HSE06 gives that the charge −1": {"HSE06": 4.1, "r²SCAN": 3.73}, "at the conduction edge, where HSE06 gives that the charge −1": {"HSE06": 2.98, "r²SCAN": 2.97}}}, "reaction_energy_at_mid-gap_eV": {"exchanging atoms with F₂ molecules": {"HSE06": -8.67, "HISS": -9.31, "r²SCAN": -8.91}, "from 2 HF, giving off H₂": {"HSE06": -2.86, "HISS": -3.23, "r²SCAN": -3.28}}, "effect on the gap of Si": {"bare, it is neutral across the gap; with the passivant, it is neutral across the gap": ["HSE06", "HISS", "r²SCAN"]}, "lowest_held_charges_as_the_Fermi_level_rises_through_that_gap": {"bare": {"HSE06": ["0"], "HISS": ["0"], "TASK": ["0"], "r²SCAN": ["0"]}, "passivated": {"HSE06": ["0"], "HISS": ["0"], "r²SCAN": ["0"]}}, "charge_transition_levels_eV": {"bare": {"+2/+1, which are never the lowest together in HSE06": {"HSE06": -0.23, "HISS": -0.15, "TASK": -0.6, "r²SCAN": -0.46}, "+2/0": {"HSE06": -1.12, "HISS": -1.0, "TASK": -1.49, "r²SCAN": -1.36}, "+1/0, which are never the lowest together in HSE06": {"HSE06": -2.02, "HISS": -1.86, "TASK": -2.39, "r²SCAN": -2.26}}, "passivated": "No deep level was found."}, "agreement_of_the_functionals": {"spread_of_the_binding_energy_at_mid-gap": "0.39 eV, or 4% of HSE06's binding energy", "all_give_the_reaction_with_the_elements_one_sign": true, "all_give_one_effect_on_the_gap": true}, "bare_at_mid-gap_in_HSE06": [{"charge": "0", "net_spin_moment_mu_B": 0, "atoms": [{"atom": "Si161", "bonds_angstrom": {"O224": 1.615, "O189": 1.619, "O247": 1.65, "Si166": 2.555}, "bond_angles_degrees": [98.7, 102.8, 103.0, 106.6, 108.9, 135.1], "iao_charge": 1.48, "iao_charge_in_the_clean_stack": 1.83}, {"atom": "Si166", "bonds_angstrom": {"Si118": 2.394, "Si119": 2.407, "Si147": 2.463, "Si161": 2.555}, "bond_angles_degrees": [97.6, 97.7, 99.7, 105.0, 120.5, 129.6], "iao_charge": -0.07, "iao_charge_in_the_clean_stack": 0.59}], "distances_across_the_defect_angstrom": {"Si161–Si166": 2.56}, "new_bonds_angstrom": {"Si161–Si166": 2.56}, "largest_move_of_a_host_atom_angstrom": {"within 5 Å": 0.42, "beyond": 0.25}, "included_correction_for_periodic_images_eV": 0.0}], "passivated_in_HSE06": [{"charge": "0", "net_spin_moment_mu_B": 0, "atoms": [{"atom": "F258", "bonds_angstrom": {"Si161": 1.577}, "iao_charge": -0.54}, {"atom": "F259", "bonds_angstrom": {"Si166": 1.609}, "iao_charge": -0.53}, {"atom": "Si161", "bonds_angstrom": {"F258": 1.577, "O189": 1.6, "O247": 1.606, "O224": 1.624}, "bond_angles_degrees": [103.2, 108.1, 109.4, 110.3, 111.2, 114.4], "iao_charge": 1.89, "iao_charge_in_the_clean_stack": 1.83}, {"atom": "Si166", "bonds_angstrom": {"F259": 1.609, "Si119": 2.313, "Si118": 2.35, "Si147": 2.418}, "bond_angles_degrees": [100.5, 103.1, 106.2, 112.0, 116.3, 118.6], "iao_charge": 0.66, "iao_charge_in_the_clean_stack": 0.59}], "distances_across_the_defect_angstrom": {"Si161–Si166": 4.14}, "new_bonds_angstrom": {"Si161–F258": 1.58, "Si166–F259": 1.61}, "largest_move_of_a_host_atom_angstrom": {"within 5 Å": 1.46, "beyond": 0.41}, "included_correction_for_periodic_images_eV": 0.0, "near_atoms_angstrom": {"F259": [0.71, 0.42, -0.65], "F258": [-0.96, -0.62, 0.79], "Si166": [0.64, -0.56, -1.92], "Si161": [-0.17, -0.38, 2.13], "O189": [1.41, -0.46, 1.9], "O247": [-0.57, 1.07, 2.7], "Si118": [-1.44, -0.72, -3.0], "O224": [-0.64, -1.61, 3.07], "Si147": [1.29, -2.87, -1.64], "O255": [-3.55, 0.22, -0.81], "O209": [-2.94, -2.28, -0.57], "Si154": [2.97, -0.4, 2.3], "O200": [0.78, -3.32, 1.75], "Si155": [-3.29, -1.14, -1.65], "O191": [3.81, -0.16, 0.96], "Si119": [2.25, 0.4, -3.29], "Si140": [-0.63, -3.15, 2.53], "O244": [-1.82, -3.42, 1.49], "O238": [3.27, 2.6, -1.36], "Si128": [3.97, 1.25, -1.97], "Si146": [-2.84, -3.65, 0.25]}}], "higher_forms_with_the_passivant": {"charge 0": {"r²SCAN": [{"eV_higher": 0.11, "net_spin_moment_mu_B": 0, "new_bonds_angstrom": {"Si161–F258": 1.6, "Si166–F259": 1.61}}, {"eV_higher": 2.53, "net_spin_moment_mu_B": 0, "new_bonds_angstrom": {"Si119–F259": 1.69, "Si161–Si166": 2.52, "Si166–F258": 1.68}, "broken_bonds_angstrom": {"Si119–Si166": 3.6}}]}}, "binding_energy_in_a_second_code_eV": {"about": "r²SCAN single points on the same structures, against 2 free F atoms, with both cells in charge 0 and no correction for their images.", "VASP 6.6.1": 10.59, "our DFT code": 10.62}, "run_times": ["r²SCAN relaxation in our DFT code, 37 runs (256 to 258 atoms): 65 to 561 s each on 16 vCPUs (AMD EPYC, Intel Xeon).", "search of the defect's forms with the learned potential PET-MAD, 6 runs (256 to 258 atoms): 291 to 453 s each on 16 vCPUs (AMD EPYC, Intel Xeon).", "r²SCAN single point with a search for lower states in our DFT code, 6 runs (256 to 258 atoms): 113 to 429 s each on 16 vCPUs (AMD EPYC).", "r²SCAN rough single points on the proposed forms in our DFT code, 14 runs (256 to 258 atoms): 51 to 123 s each on 16 vCPUs (AMD EPYC, Intel Xeon).", "relaxations with a learned potential, and not DFT, 10 runs (256 to 258 atoms): 5 to 13 s each on one shared H100.", "HSE06 relaxation in our DFT code, 2 runs (256 to 257 atoms): 22 to 28 s each on one H200.", "HSE06 single point with a search for lower states in our DFT code, 4 runs (256 to 258 atoms): 32 to 37 s each on one H200.", "HSE06 relaxation in our DFT code, 4 runs (256 to 258 atoms): 15 to 20 s each on one H100.", "HSE06 single point with a search for lower states in our DFT code, 2 runs (256 to 258 atoms): 40 to 45 s each on one H100.", "HISS single point with a search for lower states in our DFT code, 4 runs (256 to 258 atoms): 46 to 57 s each on one H200.", "HISS single point with a search for lower states in our DFT code (256 atoms): 81 s on one H100.", "TASK single point with a search for lower states in our DFT code, 4 runs (256 to 257 atoms): 122 to 347 s each on 16 vCPUs (AMD EPYC, Intel Xeon)."]}